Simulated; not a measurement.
{"material": "amorphous La₂Hf₂O₇", "defect": "interstitial Na", "method": "These results are calculated by density functional theory, in the hybrid HSE06 unless a key names another functional. The film is modelled by 6 periodic cells, with no surface, which were chosen from 8 for a low energy and a wide gap. First the learned potential PET-MAD-S 1.6 quenched them from the melt at about 80 K/ps, with springs to keep hot anions from pairing. r²SCAN then aged each by keeping whichever of over 100 local disturbances lowered it, and r²SCAN+rVV10 relaxed it to zero stress. Plain r²SCAN then relaxed its atoms once more. Each site is a random hollow of a cell. The film only relaxes about the defect, and isn't melted or annealed with it, so an impurity that was there during growth may be bonded otherwise. The search can move the defect by a bond or more, and to another place at each charge. Our plane-wave PAW DFT code relaxed each charge at fixed volume and spin, first in r²SCAN (500 eV) from distorted starts and from the neighbouring charges' structures, and then in HSE06 (450 eV) from the best of those, at Γ. Spin–orbit coupling and zero-point motion are left out. Charged cells have Kumagai and Oba's correction, and vertical levels that of Gake et al., both in our own code, with the film's dielectric constants from perturbation theory in r²SCAN, at Γ in one to three of its cells.", "known_error": "In our tests, mostly on vacancies, H and main-group guests in oxides and nitrides, a site's thermodynamic level in HSE06 moved by 0.05 eV in VASP at the same structures (root mean square), by 0.2 in a cell four times as large, and by 0.2 with 60% more starts, which moved a mean of six sites by 0.1. Most hardly moved, and a few by 1 eV or more. Those starts moved HSE06's vertical levels by 0.4 eV, and formation energies in both HSE06 and r²SCAN by 0.2, apart from two sites in Si₃N₄. Where we compared them, HSE06's gaps of such cells lay from about 1.5 eV under measured ones (SiO₂ and AlN) to about 1 over (Nb₂O₅), so whether a level near an edge is in a real film's gap isn't settled.", "check_against_measurements": "In HSE06, eleven vertical levels in amorphous oxides were 0.9 eV from measured absorption, photoemission and detrapping energies (root mean square), which misses our bar of 0.6, though an absorption also has the attraction that these leave out. The error in a change was 1.2 eV, against 2.1 for predicting none. HSE06's thermodynamic levels in two silicate glasses failed against redox potentials in melts: under 80% of pairs were in order, and changes were worse than predicting none. A melt compensates each charge and these cells don't, and the errors follow the defect's charge, by about 1 eV for each unit.", "definitions": "A level is the Fermi level at which two relaxed charges are equal in energy, whatever barrier lies between them. A vertical level keeps the atoms of its first charge, and has no attraction between electron and hole. Each method's edges are its own highest filled and lowest empty levels of the same cell with nothing added. They can be tail states, and they and the film's own traps can lie on the miscoordinated atoms that a fast quench leaves. U is the level at which a charge gains an electron less that at which it loses one. It is given only at sites where every carrier is on or beside the defect, and the spin on the Na changes in both steps with no bond between anions made or broken, so its mean needn't be the difference of the mean levels. A carrier counts as spread if under about half of it lies in a sphere of 15 atoms' volume. So small a cell can't hold a shallow, hydrogen-like state. A state with no unpaired electron is spin-restricted. Each method has its own state of each charge, which is the lowest that it found, except that one with a spread carrier has to be 0.7 eV lower to count, and one with a carrier trapped elsewhere 0.5 eV. Charges that weren't tried can be lower, as the film itself can trap further carriers. A bond is any contact within 0.45 Å of the covalent radii's sum that no third atom bridges at over 80°. Formation energies have the Fermi level at the method's own valence edge, and exchange atoms with bcc Na. They leave out what the glass itself gained, where undoing the defect shows a gain. If the Na held all the change, its formal valence would be the charge. An atom's spin or share is that in its Voronoi cell.", "charges_tried": ["+1", "0"], "site": "1 of 6", "place_angstrom": [3.03, 8.21, 9.52], "the_host_cells_atoms_by_number_of_bonds_in_r2scan": {"Hf": {"6": 19, "7": 1}, "La": {"5": 1, "6": 3, "7": 10, "8": 6}, "O": {"3": 19, "4": 50, "5": 1}}, "structure_before_relaxing_made_from_the_r2scan_host": {"lattice_angstrom": [[11.608, 0.095, 0.041], [0.098, 11.899, -0.053], [0.039, -0.054, 11.783]], "positions_angstrom": {"Hf1": [2.3, 10.76, 7.06], "Hf2": [0.79, 4.84, 4.9], "Hf3": [5.36, 8.16, 6.42], "Hf4": [9.33, 5.96, 0.59], "Hf5": [12.0, 3.34, 2.04], "Hf6": [7.18, 4.64, 6.72], "Hf7": [10.53, 9.94, 8.45], "Hf8": [11.01, 7.3, 10.28], "Hf9": [6.46, 11.43, 2.83], "Hf10": [2.31, 1.45, 9.1], "Hf11": [8.48, 4.21, 9.74], "Hf12": [7.86, 10.2, 6.38], "Hf13": [11.11, 9.93, 4.59], "Hf14": [5.86, 2.86, 3.51], "Hf15": [9.37, 4.67, 3.54], "Hf16": [5.29, 5.91, 8.94], "Hf17": [5.64, 5.4, 0.43], "Hf18": [10.75, 1.04, 11.01], "Hf19": [11.95, 11.83, 1.99], "Hf20": [5.27, 2.53, 9.49], "La21": [11.95, 7.47, 2.62], "La22": [5.07, 8.8, 0.74], "La23": [3.11, 9.66, 3.96], "La24": [3.27, 1.43, 1.13], "La25": [8.85, 1.22, 4.67], "La26": [11.21, 3.37, 7.79], "La27": [3.75, 5.93, 3.11], "La28": [5.24, 10.35, 9.31], "La29": [2.32, 4.95, -1.04], "La30": [9.91, 7.21, 6.02], "La31": [0.83, 1.23, 5.16], "La32": [8.38, 0.95, 8.76], "La33": [7.75, 7.97, 9.56], "La34": [5.32, 0.71, 6.45], "La35": [3.8, 4.11, 6.44], "La36": [8.78, 10.27, 12.15], "La37": [7.78, 2.22, 0.89], "La38": [1.71, 7.23, 7.32], "La39": [1.63, 10.26, 10.71], "La40": [7.38, 8.02, 3.5], "O41": [5.92, 3.92, 1.78], "O42": [-0.69, 1.63, 12.9], "O43": [8.58, 3.53, 7.79], "O44": [11.54, 5.56, 6.75], "O45": [3.67, 5.67, 0.75], "O46": [4.19, 15.46, 3.96], "O47": [1.38, 4.94, 2.91], "O48": [5.87, 10.18, 6.88], "O49": [4.84, 4.4, 10.46], "O50": [3.82, 1.71, 10.62], "O51": [5.62, 1.35, 1.9], "O52": [7.48, 5.73, 8.66], "O53": [8.1, 0.23, 2.09], "O54": [2.48, 5.85, 5.37], "O55": [5.7, 3.97, 8.1], "O56": [7.17, 2.68, 10.26], "O57": [1.06, -1.17, 5.42], "O58": [7.46, 10.51, 4.42], "O59": [8.72, 0.52, 11.18], "O60": [1.48, 3.27, 9.17], "O61": [9.97, 2.69, 9.98], "O62": [3.13, 11.29, 8.85], "O63": [11.04, 11.21, 0.35], "O64": [1.2, 12.61, 10.5], "O65": [1.77, 3.29, 0.6], "O66": [10.79, 6.0, 4.16], "O67": [0.92, 9.56, 8.04], "O68": [3.4, 5.74, 8.36], "O69": [8.04, 3.09, 3.33], "O70": [9.97, 9.96, 6.36], "O71": [3.36, 8.91, 6.64], "O72": [5.82, 6.83, 1.88], "O73": [8.41, 5.35, 5.27], "O74": [10.23, 4.37, 1.59], "O75": [0.47, -2.08, 2.81], "O76": [10.11, 7.82, 8.42], "O77": [3.9, 2.15, 7.91], "O78": [10.5, -0.09, 9.21], "O79": [8.98, 7.74, 11.55], "O80": [10.99, 9.3, 10.36], "O81": [1.21, 6.81, 9.69], "O82": [12.95, 1.63, 2.8], "O83": [5.53, 7.96, 8.49], "O84": [10.8, 11.91, 3.81], "O85": [3.54, 11.6, 5.65], "O86": [11.29, 6.77, 0.47], "O87": [1.33, 0.75, 7.48], "O88": [7.07, 9.62, 1.88], "O89": [7.77, 0.34, 6.58], "O90": [7.76, 4.86, -0.12], "O91": [0.42, 8.12, 5.25], "O92": [6.01, 0.71, 8.83], "O93": [3.73, 9.47, 10.88], "O94": [9.95, 5.5, 10.23], "O95": [1.49, 3.3, 5.99], "O96": [6.71, 9.75, -0.85], "O97": [11.01, 3.4, 4.01], "O98": [6.22, 1.01, 4.32], "O99": [8.61, 6.21, 2.43], "O100": [5.6, 6.07, 6.63], "O101": [8.39, 10.16, 8.48], "O102": [2.1, 11.41, 1.05], "O103": [6.24, 3.32, 5.58], "O104": [7.49, 8.18, 6.09], "O105": [-1.85, 8.52, 3.77], "O106": [2.62, 7.84, 2.62], "O107": [5.87, 6.81, 10.77], "O108": [10.42, 1.79, 6.3], "O109": [4.63, 10.61, 2.49], "O110": [5.01, 8.07, 4.44], "Na111": [3.03, 8.21, 9.52]}}, "gap_in_hse06_ev": 5.25, "gap_in_r2scan_ev": 4.15, "levels": [{"charges": "+1/0", "above_valence_edge_in_hse06_ev": 4.6, "below_conduction_edge_in_hse06_ev": 0.64, "above_valence_edge_in_r2scan_ev": 3.83, "notes_on_hse06": ["Here a carrier lies mainly on the film's atoms beyond the defect's first neighbours at charge 0, in a trap that the film has anyway or that the defect made."]}], "states_in_hse06": [{"charge": "+1", "unpaired_electrons": 0, "lowest_of_the_charges_tried_at_fermi_levels": "below 4.60 eV", "formation_energy_in_r2scan_ev": -2.96, "correction_included_in_hse06_ev": 0.17, "bonds_of_the_added_Na": "O at 2.14, O at 2.28, O at 2.54, O at 2.54, O at 2.66 Å", "unpaired_electrons_tried_in_either_method": [0], "starts": {"HSE06": 1, "r²SCAN": 8}, "largest_force_ev_per_angstrom": 0.022, "relaxed_positions_of_atoms_that_moved_over_0.15_angstrom": {"La29": [2.34, 4.69, -1.07], "O41": [5.78, 4.02, 1.81], "O45": [3.62, 5.81, 0.59], "Na111": [3.37, 7.44, 10.33]}}, {"charge": "0", "unpaired_electrons": 1, "carriers": "some trapped elsewhere in the film", "lowest_of_the_charges_tried_at_fermi_levels": "above 4.60 eV", "formation_energy_in_r2scan_ev": 0.87, "bonds_of_the_added_Na": "O at 2.14, O at 2.26, O at 2.54, O at 2.56, O at 2.57 Å", "atoms_with_most_spin": [{"atom": "La37", "spin": 0.17, "from_the_added_atom_angstrom": 7.1, "bonds": "O at 2.33, O at 2.40, O at 2.48, O at 2.54, O at 2.72, O at 2.74, O at 2.86 Å"}, {"atom": "Hf20", "spin": 0.11, "from_the_added_atom_angstrom": 5.3, "bonds": "O at 2.03, O at 2.05, O at 2.06, O at 2.07, O at 2.15, O at 2.16 Å"}, {"atom": "O51", "spin": 0.11, "from_the_added_atom_angstrom": 7.2, "bonds": "Hf at 2.12, Hf at 2.23, La at 2.39, La at 2.54 Å"}], "unpaired_electrons_tried_in_either_method": [1], "starts": {"HSE06": 3, "r²SCAN": 13}, "largest_force_ev_per_angstrom": 0.02, "relaxed_positions_of_atoms_that_moved_over_0.15_angstrom": {"La29": [2.41, 4.58, -1.08], "La37": [7.48, 2.17, 0.78], "O41": [5.77, 4.02, 1.81], "O45": [3.64, 5.82, 0.57], "O46": [4.21, 15.59, 4.05], "O50": [3.58, 2.07, 10.54], "O51": [5.44, 1.42, 2.09], "O60": [1.38, 3.24, 9.04], "Na111": [3.34, 7.38, 10.42]}}]}